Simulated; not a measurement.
{"formula": "Zr2Pd2Sn", "space_group": "P4/mbm", "property": "orbital make-up of the electronic states", "method": {"name": "r²SCAN, with Löwdin's projections of the states", "program": "our DFT code", "known_error": "In our tests on 61 crystals, our DFT code and VASP agreed within 0.05 eV on a centre and 1 point on a share nine times in ten, but another choice of orbitals often changes a share by 10 to 60% of itself, and typically moves a centre by 0.1 eV, or by 0.3 for an early metal's d and 0.7 for a metal's p."}, "notes": ["Our DFT code projects the states on free atoms' orbitals, made orthogonal by Löwdin's method, and our own script averages over energy, so counts and shares are approximate.", "A shell's centre is the mean energy of the middle 80% of its filled states, over all its element's atoms, and its marks are the means around their 10% and 90% points. Its count includes its share of the bonds, so a formally empty shell has one too.", "Energies are from the Fermi level, and states are counted down to −12 eV, or −17 for Zr 4d, Sn 5s and Sn 5p. A shell may have gaps between its marks, so its centre is a mean and needn't be a level. Weight in a distant band can pull a mark far out, and the centre too.", "Densities of states are of both spins, and are converged to about 5%, except beside narrow peaks and in dips. Those at the Fermi level are averaged over about 0.1 eV, so beside a steep edge they take in its tail.", "The rest of the states lies in shells that aren't named, such as most elements' outer s, or in no orbital, as between the atoms. Most metals' empty p shells aren't projected on, so their neighbours' counts and shares take in part of that weight.", "These states are calculated without spin–orbit coupling, which would split Sn 5p."], "values": {"filled_shells": {"Zr 4d": {"electrons_per_atom": 3.0, "centre_eV": -2.59, "lower_mark_eV": -5.4, "upper_mark_eV": -0.4}, "Pd 4d": {"electrons_per_atom": 9.2, "centre_eV": -4.07, "lower_mark_eV": -5.2, "upper_mark_eV": -2.6}, "Sn 5s": {"electrons_per_atom": 1.4, "centre_eV": -8.01, "lower_mark_eV": -9.4, "upper_mark_eV": -3.0}, "Sn 5p": {"electrons_per_atom": 3.0, "centre_eV": -3.25, "lower_mark_eV": -5.6, "upper_mark_eV": -0.9}}, "states_at_the_fermi_level_per_eV_per_atom": 0.5, "mean_states_per_eV_per_atom_in_ranges_from_the_fermi_level": {"−1.5 to 0 eV": 0.54, "−0.3 to 0 eV": 0.49, "0 to 0.3 eV": 0.43, "0 to 1.5 eV": 0.75}, "shares_at_the_fermi_level_percent": {"Zr 4d": 63, "Pd 4d": 13, "Sn 5p": 8, "Sn 5s": 1, "the rest": 15}, "states_at_the_fermi_level_per_eV_per_atom_of_its_element": {"Zr 4d": 0.79, "Pd 4d": 0.16, "Sn 5s": 0.023, "Sn 5p": 0.2}}, "structure": {"cell": {"a": 7.454, "c": 3.477}, "sites": [["Zr", "4g", 0.1708, 0.6708, 0], ["Pd", "4h", 0.3716, 0.8716, 0.5], ["Sn", "2b", 0, 0, 0.5]], "relaxed_in": "r²SCAN", "starting_structure": "a calculated one from the Alexandria database"}, "ground_state": {"method": "r²SCAN", "program": "our DFT code", "energy_above_hull_meV_per_atom": 64, "magnetic_order": "none"}, "notes_on_the_results": {"notes": ["Within 1.5 eV of the Fermi level the density of states, per eV and atom and averaged over about 0.1 eV, is highest (1.28) at +0.85 eV. Within 1.5 eV of the Fermi level it is lowest (0.37) at +0.35 eV.", "The remaining notes are on the crystal's structure and ground state.", "Another structure of this formula, one built by analogy in space group P4_2/mnm, lies 24 meV per atom below the crystal."]}, "run_times": {"this_property": ["Our DFT code, r²SCAN single point with density of states (10 atoms, 250 k-points, 1,539-point k-mesh for the density of states): 15 s on 16 vCPUs (AMD EPYC)."]}}